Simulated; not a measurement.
{"formula": "Mo2NiPt", "space_group": "Pmmn", "property": "Bader charges", "method": {"name": "r²SCAN, with Bader's analysis of the density", "program": "our DFT code", "known_error": "In our tests on over 100 crystals, our DFT code's and VASP's mean charges of an element differed by 0.01 e in the median, and by about 0.3 e at most, in perchlorates, where our DFT code's match a calculation with all the electrons."}, "notes": ["A Bader charge is not an oxidation state: in a salt it's usually smaller, and in an alloy it also counts how the atoms share the space.", "Our own script averages the atoms' charges, and gives any maximum of the density on a bond between two like atoms of a non-metal or metalloid to those atoms.", "Electrons between the atoms, as in an electride, count as an atom's unless the density has a maximum there.", "The values leave out spin–orbit coupling."], "values": {"mean_charges_e": {"Mo": 0.66, "Ni": -0.21, "Pt": -1.11}, "mean_basin_volumes_Å3": {"Mo": 13.5, "Ni": 11.5, "Pt": 17.9}}, "structure": {"origin_choice": 2, "cell": {"a": 4.374, "b": 5.317, "c": 4.838}, "sites": [["Mo", "4e", 0.25, -0.0001, 0.1646], ["Ni", "2a", 0.25, 0.25, 0.6646], ["Pt", "2b", 0.25, 0.75, 0.6499]], "relaxed_in": "r²SCAN", "starting_structure": "a calculated one from the Alexandria database"}, "ground_state": {"method": "r²SCAN", "program": "our DFT code", "energy_above_hull_meV_per_atom": 19, "magnetic_order": "none"}, "run_times": {"this_property": ["Our DFT code, r²SCAN single point with Bader charges (8 atoms, 784 k-points): 30 s on 4 vCPUs (AMD EPYC)."]}}